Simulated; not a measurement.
{"material": "amorphous Ta₆₈Y₁₇Hf₁₅ oxide", "family": "amorphous high-κ oxides", "design": {"base": "Ta", "second": "Hf", "second_percent": 15, "third": "Y", "third_percent": 17, "fourth": null, "fourth_percent": 0, "nitrogen": 0}, "nominal_atomic_percent": {"Hf": 4.61, "O": 69.28, "Ta": 20.89, "Y": 5.22}, "method": "One cell of this glass, which learned potentials quenched from the melt and DFT then relaxed. One cell's values scatter about the glass's. Springs kept the hot anions from pairing. So fast a quench leaves more disorder than a real glass has, and the composition may really crystallise or unmix. VASP then calculated the cells in r²SCAN+rVV10 at one k-point, without spin. A cell counts as relaxed if no force is over 0.15 eV/Å. A learned potential proposes how the ions follow a strain or a field, and directions in which it slides are pinned. That can leave one cell's modulus a fifth too high. The moduli are Voigt's averages, an upper bound. Neighbours are counted within 1.32 times the cation's usual distance to its three nearest anions, and their means are over the cations. The mean bond length averages each kind of bond's median. The formation energy is from the elements' crystals and molecules, whose runs had their own cutoff and k-meshes, with no correction. The electrons' responses are plain r²SCAN's. The spectrum is of independent electrons on a finer mesh, with the empty bands raised by HSE06's shift. Tauc's line is fitted where α is 30,000 to 200,000 per cm, and no gap is given where it ends well below the cells' lowest transitions. The index is at 633 nm, from ε∞ in a finite field, with that spectrum's dispersion.", "check_against_measurements": {"summary": "Against measurements on dense films and bulk glasses of oxides and oxynitrides, this method's mean error, and its root-mean-square error in a change, were: density 1% low and 5% (45 cases); Young's modulus 18% low and 21% (29 cases); index 1% high and 3% (34 cases); dielectric constant κ 3% low and 37% (76 cases); Tauc gap 13% low and 23% (31 cases, and 1 with no value). Over amorphous materials of all sorts, they were 1% high and 2% for 50 bond lengths, and 1% high and 13% for 53 coordination numbers. No formation energy or thermal conductivity was compared.", "properties": {"density": {"bar": "met", "least_change_taken_as_resolved": "12%"}, "Young's modulus": {"bar": "missed, with an error in a change of 21% (23% among films), against a bar of 11% and 64% for predicting no change", "least_change_taken_as_resolved": "26%"}, "refractive index": {"bar": "missed, with an error in a change of 4.1% among films, against a bar of 3.5% and 19% for predicting no change", "least_change_taken_as_resolved": "7%"}, "dielectric constant κ": {"bar": "missed, with an error in a change of 37% (45% among films), against a bar of 15% and 90% for predicting no change", "least_change_taken_as_resolved": "57%"}, "Tauc gap": {"bar": "missed, with an error in a change of 23%, against a bar of 9% and 39% for predicting no change", "least_change_taken_as_resolved": "26%"}, "mean bond length": {"bar": "missed, with an error in a change of 2.7% among films, against a bar of 2% and 22% for predicting no change", "least_change_taken_as_resolved": "4%"}, "mean coordination number": {"bar": "missed, with an error in a change of 13% (15% among films), against a bar of 10% and 69% for predicting no change", "least_change_taken_as_resolved": "17%"}}}, "atoms_in_the_cell": {"Hf": 4, "O": 68, "Ta": 21, "Y": 5}, "density_g_per_cm3": 8.183, "youngs_modulus_gpa": 130.169, "mean_coordination": 6.267, "mean_bond_length_angstrom": 2.067, "formation_energy_ev_per_atom": -3.276, "static_dielectric_constant": 20.303, "refractive_index": 2.16, "tauc_gap_ev": 4.77, "bulk_modulus_gpa": 114.613, "shear_modulus_gpa": 49.656, "electronic_dielectric_constant": 4.489, "hse06_gap_between_levels_at_gamma_ev": 4.591, "failures": [], "structure_from_the_learned_potential": {"cubic_cell_side_angstrom": 10.899, "positions_angstrom": {"Hf": [[6.348, 0.635, 5.022], [1.952, 6.978, 10.319], [4.742, 8.992, 9.172], [1.712, 0.599, 10.686]], "O": [[0.804, 0.182, 6.794], [7.611, 1.577, 6.478], [3.746, 3.71, 2.751], [2.335, 0.138, 1.871], [7.918, 10.737, 1.47], [2.37, 0.656, 8.663], [0.001, 0.033, 1.012], [6.547, 9.363, 10.334], [4.517, 7.309, 7.73], [1.701, 8.435, 1.112], [5.315, 4.035, 0.262], [8.747, 5.528, 8.134], [9.079, 4.312, 5.697], [5.663, 1.33, 8.793], [2.219, 6.416, 3.438], [3.122, 7.54, 5.637], [7.88, 4.228, 1.943], [9.986, 8.664, 1.602], [9.991, 2.166, 7.87], [0.997, 8.449, 6.644], [0.511, 5.753, 5.553], [2.333, 9.246, 3.611], [2.626, 5.638, 8.966], [6.367, 7.008, 5.808], [2.754, 5.916, 0.962], [9.578, 4.292, 10.403], [4.668, 3.527, 8.532], [9.704, 6.166, 1.052], [2.189, 3.034, 7.11], [4.831, 10.087, 5.0], [8.639, 0.691, 9.885], [7.62, 7.574, 2.446], [8.596, 8.02, 9.138], [4.552, 7.528, 10.725], [5.401, 6.181, 2.011], [4.32, 10.548, 10.48], [0.061, 6.879, 9.814], [7.507, 6.32, 10.862], [5.216, 2.016, 6.035], [4.982, 7.749, 4.016], [3.88, 4.987, 6.183], [9.384, 2.239, 0.884], [0.864, 3.907, 1.418], [10.321, 10.83, 3.519], [5.705, 5.7, 9.109], [9.29, 10.172, 7.726], [3.611, 9.63, 7.31], [3.115, 2.123, 10.76], [4.939, 9.737, 2.097], [7.658, 3.039, 8.957], [0.649, 9.995, 9.52], [0.527, 2.002, 9.808], [10.895, 8.081, 3.777], [6.604, 4.465, 6.861], [10.276, 5.306, 3.167], [2.629, 1.087, 4.558], [8.323, 6.382, 4.376], [2.654, 8.523, 9.284], [6.124, 4.728, 4.087], [8.87, 7.462, 6.548], [0.062, 2.354, 5.65], [6.127, 9.171, 7.56], [1.613, 3.925, 4.121], [9.954, 2.82, 3.194], [7.816, 1.316, 3.696], [5.909, 1.588, 0.695], [7.747, 10.004, 5.575], [5.098, 1.257, 3.417]], "Ta": [[8.031, 8.956, 7.22], [0.736, 9.571, 2.321], [5.726, 5.963, 0.04], [4.806, 2.39, 10.144], [3.535, 0.014, 3.467], [9.409, 7.106, 2.704], [6.44, 6.511, 3.725], [1.319, 7.289, 5.037], [6.413, 2.644, 7.519], [9.685, 4.156, 1.548], [1.041, 1.831, 7.792], [1.766, 9.681, 7.867], [9.155, 6.267, 9.794], [5.958, 10.526, 0.739], [4.77, 8.298, 5.989], [9.289, 2.368, 9.662], [9.168, 0.963, 2.399], [8.003, 5.687, 6.331], [4.155, 5.396, 7.934], [2.219, 4.705, 2.401], [10.667, 3.897, 4.687]], "Y": [[9.48, 9.712, 10.355], [9.593, 0.608, 5.949], [5.925, 3.287, 2.397], [3.69, 7.734, 2.177], [3.417, 3.11, 5.208]]}}, "structure_relaxed_by_dft": {"cubic_cell_side_angstrom": 10.706, "positions_angstrom": {"Hf": [[6.378, 0.415, 5.057], [1.979, 7.305, 10.021], [4.827, 9.582, 8.669], [1.758, 0.505, 10.651]], "O": [[0.824, 0.402, 6.739], [7.495, 1.409, 6.528], [3.691, 3.628, 2.364], [2.251, 0.166, 2.013], [7.74, 10.469, 1.701], [2.394, 0.846, 8.581], [10.643, 0.083, 1.114], [6.315, 9.276, 10.112], [5.046, 7.743, 7.759], [1.728, 8.479, 1.086], [5.126, 3.815, 0.073], [8.822, 5.303, 7.918], [8.922, 4.038, 5.484], [5.438, 0.908, 8.546], [2.246, 6.242, 3.328], [3.184, 7.25, 5.743], [7.74, 4.376, 2.151], [9.793, 8.535, 1.613], [9.662, 2.133, 7.805], [1.015, 8.411, 6.436], [0.599, 5.635, 5.484], [2.301, 8.988, 3.702], [2.267, 6.227, 8.384], [6.343, 6.74, 5.715], [2.423, 5.847, 0.721], [9.336, 4.164, 10.223], [4.383, 3.071, 8.309], [9.425, 6.052, 0.978], [1.815, 3.62, 8.195], [4.867, 9.752, 4.725], [8.383, 0.484, 9.809], [7.408, 7.398, 2.362], [8.294, 7.851, 8.837], [4.256, 7.328, 10.63], [5.299, 5.822, 1.847], [4.132, 0.02, 10.468], [10.645, 7.093, 9.736], [7.173, 6.066, 10.312], [5.131, 1.838, 5.898], [4.926, 7.378, 3.907], [3.528, 4.649, 6.057], [8.91, 2.215, 0.977], [0.743, 3.684, 1.253], [10.332, 10.683, 3.639], [4.851, 5.453, 8.763], [9.303, 9.961, 7.566], [3.554, 9.704, 6.873], [2.858, 2.219, 0.048], [4.785, 9.51, 2.065], [7.224, 2.838, 9.026], [0.756, 9.749, 9.366], [0.317, 1.771, 9.782], [0.001, 7.908, 3.742], [6.565, 4.255, 6.783], [10.285, 5.242, 3.051], [2.717, 1.114, 4.607], [8.184, 6.096, 4.235], [2.927, 8.837, 9.07], [5.741, 4.395, 4.054], [8.859, 7.246, 6.338], [0.516, 2.702, 5.982], [6.211, 9.626, 6.882], [1.717, 3.743, 3.889], [9.912, 2.716, 3.209], [7.83, 1.28, 3.829], [5.94, 1.531, 0.622], [8.059, 9.765, 5.251], [5.078, 1.243, 3.325]], "Ta": [[8.047, 8.788, 6.97], [0.705, 9.409, 2.443], [5.366, 5.772, 10.526], [4.528, 2.032, 9.979], [3.547, 10.684, 3.495], [9.209, 6.971, 2.654], [6.301, 6.141, 3.557], [1.464, 7.187, 4.94], [6.19, 2.497, 7.393], [9.511, 4.077, 1.538], [0.934, 2.02, 7.914], [1.803, 9.679, 7.603], [8.983, 6.131, 9.586], [5.975, 10.323, 0.877], [4.846, 8.1, 5.937], [8.918, 2.206, 9.58], [9.111, 0.94, 2.469], [7.947, 5.484, 6.195], [3.317, 4.779, 7.841], [2.113, 4.581, 2.147], [10.673, 3.912, 4.678]], "Y": [[9.462, 9.371, 10.086], [9.52, 0.728, 5.838], [5.9, 3.224, 2.115], [3.657, 7.529, 2.093], [3.78, 3.084, 4.601]]}}, "run_times": ["melt and quench on the learned potential PET-MAD-S 1.6 (with VASP's single points, to correct its pressure), 5 runs (97 to 101 atoms): 7,321 to 9,645 s each on 4 vCPUs (AMD EPYC).", "r²SCAN+rVV10 relaxation in VASP, 6 runs (97 to 101 atoms): 320 to 2,287 s each on 16 vCPUs (AMD EPYC, Intel Xeon).", "r²SCAN response to a field in VASP, 4 runs (97 to 101 atoms): 1,251 to 3,174 s each on 16 vCPUs (AMD EPYC, Intel Xeon).", "r²SCAN+rVV10 force constants in VASP, 4 runs (97 to 101 atoms): 502 to 925 s each on 16 vCPUs (AMD EPYC, Intel Xeon).", "r²SCAN+rVV10 elastic constants in VASP, 5 runs (98 to 101 atoms): 857 to 1,322 s each on 16 vCPUs (AMD EPYC, Intel Xeon).", "HSE06 levels in VASP, 4 runs (97 to 101 atoms): 207 to 482 s each on 16 vCPUs (AMD EPYC).", "r²SCAN optical spectrum in VASP, 4 runs (97 to 101 atoms): 630 to 1,176 s each on 16 vCPUs (AMD EPYC, Intel Xeon).", "r²SCAN+rVV10 elastic constants in VASP, with no result: 1,196 s on 16 vCPUs (AMD EPYC).", "melt and quench on the learned potential PET-MAD-S 1.6 (101 atoms): 5,703 s on 4 vCPUs (Intel Xeon)."]}